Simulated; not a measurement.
{"formula": "Nb3Cr2Mn7", "space_group": "R-3m", "property": "relaxed structure and formation energy", "method": {"name": "r²SCAN", "program": "dft", "known_error": "On magnetic metals in our tests, it missed measured formation enthalpies by 0.08 eV per atom and volumes by 2% on average. Its competing phases and elements may have used any of our builds. Put on one zero, their energies agreed within 0.13 meV per atom in nine of ten, but about one magnetic run in fifty ended in another state."}, "notes": ["A learned potential took the relaxation's first steps, and DFT finished it. No distortion of lower symmetry was looked for, except any that an order of spins or orbitals brings, so the crystal may be unstable against one.", "The hull is built from a list of measured and predicted phases of these elements, in the same method. Most of those were relaxed by a learned potential and then loosely by DFT, which in a few left the potential's cell as it was.", "In our tests the cohesive energies of 22 transition metals missed by 0.4 eV per atom on average, and a compound carries its elements' errors in proportion.", "The states at the Fermi level are averaged over about 0.1 eV.", "A label such as Nb1 counts that element's sites, in the structure's order.", "The formation energy is relative to bcc Nb, antiferromagnetic bcc Cr and antiferromagnetic δ-Mn (lower in r²SCAN than its usual form).", "Our list of phases has no other structure of this formula, so none was compared.", "r²SCAN puts the magnetic metals Cr, Fe and Co too low in energy beside many of their compounds, so one that has been made can seem unstable, most of all where that element is among its competing phases. In our tests, the formation energies of CoSb, Co₂P, Zr₂Co, HfCo₂, FeGe, FeSi and Cr₃Si lay about 0.1 to 0.2 eV per atom above measured ones, but those of Pt's alloys with Cr or Fe (CrPt₃, FePt, FePt₃ and Fe₃Pt) lay about as far below.", "r²SCAN can give a metal moments that are too large, or that the real one lacks, and can choose the wrong order."], "values": {"formation_energy_eV_per_atom": 0.139, "energy_above_hull_meV_per_atom": 167, "cohesive_energy_eV_per_atom": 3.93, "band_gap_eV": 0.0, "states_at_fermi_level_per_eV_per_atom": 0.62, "unenhanced_sommerfeld_coefficient_mJ_per_K2_per_mol_of_atoms": 1.46, "density_g_per_cm3": 7.26, "volume_Å3_per_atom": 14.62, "magnetic_order": "ferrimagnetic", "kind_of_order_is_decided_in_this_method": true, "net_moment_μB_per_formula_unit": 8.56, "dimensions_of_bonding": 3, "is_polar": false, "nearest_neighbours_Å": {"Mn–Mn": 2.41, "Cr–Mn": 2.49, "Nb–Mn": 2.87, "Nb–Cr": 2.94}, "neighbours": {"Nb1": "6 Cr at 2.94 Å, 12 Mn at 3.24 Å and 2 Nb at 3.34 Å", "Nb2": "12 Mn (9 at 2.87 and 3 at 2.99 Å) and 4 Nb (3 at 3.15 and 1 at 3.34 Å)", "Cr": "6 Mn at 2.49 Å, 3 Nb at 2.94 Å and 3 Cr at 2.94 Å", "Mn1": "6 Mn at 2.41 Å and 6 Nb at 2.99 Å [icosahedron]", "Mn2": "5 Mn (1 at 2.41, 2 at 2.51 and 2 at 2.58 Å), 2 Cr at 2.49 Å and 5 Nb (3 at 2.87 and 2 at 3.24 Å) [icosahedron]"}, "lowest_mixture_of_other_formulas": [{"formula": "NbMn2", "space_group": "Ama2", "share_of_atoms": 0.75, "formation_energy_eV_per_atom": -0.037}, {"formula": "Cr", "share_of_atoms": 0.167}, {"formula": "Mn", "share_of_atoms": 0.083}], "energy_above_that_mixture_meV_per_atom": 167}, "structure": {"cell": {"a": 5.09, "c": 23.462}, "sites": [["Nb", "3a", 0, 0, 0], ["Nb", "6c", 0, 0, 0.1424], ["Cr", "6c", 0, 0, 0.3339], ["Mn", "3b", 0, 0, 0.5], ["Mn", "18h", 0.1646, 0.8354, 0.2477]], "relaxed_in": "r²SCAN", "before_relaxation": {"source": "a calculated one from the Alexandria database", "space_group": "R-3m", "cell": {"a": 4.785, "c": 23.614}, "sites": [["Nb", "3a", 0, 0, 0], ["Nb", "6c", 0, 0, 0.1415], ["Cr", "6c", 0, 0, 0.3363], ["Mn", "3b", 0, 0, 0.5], ["Mn", "18h", 0.1615, 0.8385, 0.2486]]}}, "run_times": {"relaxation_and_ground_state": ["The learned potential PET-OMat, first guess at the structure, which DFT may not use (12 atoms): 8 s on 4 vCPUs (Intel Xeon).", "r²SCAN single point, 2 runs (12 atoms, spin-polarised): 84 s (256 k-points, light settings) and 89 s (64 k-points) on 4 vCPUs (Intel Xeon).", "r²SCAN relaxation, 9 runs: from 9 s (12 atoms, 256 k-points, 2 steps) to 2.7 min (12 atoms, 256 k-points, spin-polarised, 8 steps) on 16 vCPUs (Intel Xeon), summing to 8.3 min.", "r²SCAN single point, 15 runs (12 atoms, 256 k-points, light settings): from 21 s to 68 s (spin-polarised) on 4 vCPUs (Intel Xeon), summing to 12 min.", "r²SCAN single point, 43 runs (spin-polarised): from 21 s (24 atoms, 128 k-points, light settings) to 2.2 min (12 atoms, 500 k-points) on 16 vCPUs (Intel Xeon), summing to 38 min.", "r²SCAN single point with band energies (12 atoms, 500 k-points, bands at 150 k-points, spin-polarised): 39 s on 16 vCPUs (Intel Xeon).", "Together these used 14 vCPU-hours."]}}